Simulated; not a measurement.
{"formula": "TiV3", "space_group": "P4/nmm", "property": "magnetic ground state among collinear orders", "method": {"name": "r²SCAN", "program": "dft", "known_error": "On metals of V to Ni other than oxides and halides in our tests, it told rightly whether a magnet has a net moment or is an antiferromagnet in 82 of 96, made strong magnets' net moments 14% too large on average, and gave moments to 13 of 22 that have no magnetic order. Its competing phases and elements may have used any of our builds. Put on one zero, their energies agreed within 0.13 meV per atom in nine of ten, but about one magnetic run in fifty ended in another state."}, "notes": ["The moments are spins alone, and a site's is that within a sphere whose radius is about 0.4 of its atom's shortest bond.", "A label such as V1 counts that element's sites, in the structure's order.", "Plain r²SCAN's moments in the antiferromagnetic metals that we tested were about right where the measured ones are large, but 1 to 2 μB too high where those are about 2 μB or less. Plain r²SCAN also gives moments, small or large, to many metals that have no magnetic order.", "r²SCAN's large moments on V made several metals' volumes over 5% too large in our tests."], "caution": "Some of these results are doubtful; see the notes after them.", "structure": {"origin_choice": 2, "cell": {"a": 3.057, "c": 12.605}, "sites": [["Ti", "2c", 0.25, 0.25, 0.0716], ["V", "2c", 0.25, 0.25, 0.3259], ["V", "2c", 0.25, 0.25, 0.5587], ["V", "2c", 0.25, 0.25, 0.7899]], "relaxed_in": "r²SCAN", "starting_structure": "a calculated one from the Alexandria database"}, "values": {"magnetic_order": "antiferromagnetic", "kind_of_order_is_decided_in_this_method": true, "net_moment_μB_per_formula_unit": 0.0, "site_moments_μB": {"Ti": [0.31, -0.31], "V1": [0.26, -0.26], "V2": [0.85, -0.85], "V3": [1.72, -1.72]}, "list_of_orders": [{"order": "the ground state's order (spins opposed in half of the V2–V2 pairs at 2.62 Å, all of the Ti–Ti pairs at 3.05 Å and all of the Ti–V2 pairs at 6.15 Å)", "energy_meV_per_magnetic_atom": -89}, {"order": "spins opposed in half of the V2–V2 pairs at 2.62 Å, all of the Ti–Ti pairs at 3.05 Å and none of the Ti–V2 pairs at 6.15 Å (0.2 μB on Ti)", "energy_meV_per_magnetic_atom": -83}, {"order": "spins opposed in half of the V2–V2 pairs at 2.62 Å, half of the Ti–Ti pairs at 3.05 Å and all of the Ti–V2 pairs at 6.15 Å (0.6 to 1.4 μB on V)", "energy_meV_per_magnetic_atom": -27}, {"order": "spins opposed in all of the V2–V2 pairs at 2.62 Å, none of the Ti–Ti pairs at 3.05 Å and none of the Ti–V2 pairs at 6.15 Å (0.2 μB on Ti and 0.3 to 1.3 μB on V)", "energy_meV_per_magnetic_atom": -6.4}, {"order": "parallel spins (0.4 μB on Ti and 1.2 μB on only half of the V)", "energy_meV_per_magnetic_atom": 0}]}, "ground_state": {"method": "r²SCAN", "program": "dft", "energy_above_hull_meV_per_atom": 23}, "notes_on_the_results": {"notes": ["By their coarse meshes of k-points, the list's energies can be several meV off.", "Spins are opposed in half of the V2–V2 pairs at 2.62 Å and in all of the V2–V3 pairs at 2.91 Å.", "This is the lowest state found from 27 collinear starts. The list's distances and energies, per magnetic atom, are from rougher runs with fewer k-points, on one structure close to the final one. With the two compared states relaxed and with the full k-points, this state lies 65 meV per magnetic atom below the state without moments. The atoms that count as magnetic here are 2/3 of the V.", "In its magnetic order, a distortion strains the crystal by up to 0.4%, which is averaged out in the structure that is given."]}}